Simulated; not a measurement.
{"formula": "K3Mn2O8", "space_group": "C2/m", "property": "plasma frequency and Fermi velocity", "method": {"name": "r²SCAN+U (U = 1.7 eV on Mn)", "program": "The DFT code and BoltzTraP2 26.3.1", "known_error": "In our tests on 28 metals, its plasma frequencies missed the measured ones by 13% in the median and were mostly too high, most of all in the magnets Fe and FeSn, at 1.7 and 2.6 times the measured."}, "notes": ["BoltzTraP2 interpolated the bands from 753 irreducible k-points. The sums over the Fermi surface are at 300 K, without spin–orbit coupling. The plasma frequency is Drude's, unscreened. All electrons are taken to have one mean free path λ, which isn't calculated. Correlations that make electrons heavier are left out.", "These figures depend on the U, and this method can leave a real Mott insulator metallic.", "These are the figures of the magnetic order that is given, and can change much with that order.", "The remaining notes are on the crystal's structure and ground state.", "r²SCAN+U can choose the wrong magnetic order, or give one to a crystal that really has none."], "caution": "The crystal's structure or ground state is in some doubt; see the notes after the results.", "values": {"plasma_frequency_eV": 0.44, "rms_fermi_velocity_1e5_m_per_s": 0.66, "resistivity_times_mean_free_path_1e-16_ohm_m2": 173, "lowest_plasma_frequency_eV": 0.3, "highest_plasma_frequency_eV": 0.59, "resistivity_times_mean_free_path_along_best_axis_1e-16_ohm_m2": 108, "resistivity_times_mean_free_path_along_worst_axis_1e-16_ohm_m2": 318, "spin_polarisation_of_current_percent": 100}, "structure": {"cell": {"a": 9.91, "b": 5.726, "c": 7.779, "beta": 114.91}, "sites": [["K", "2a", 0, 0, 0], ["K", "4i", 0.2041, 0, 0.6108], ["Mn", "4i", 0.4084, 0, 0.2231], ["O", "4i", 0.28, 0, 0.3003], ["O", "4i", 0.3316, 0, 0.9948], ["O", "8j", 0.0115, 0.2703, 0.3015]], "relaxed_in": "r²SCAN+U (U = 1.7 eV on Mn)", "starting_structure": "a calculated one from the Materials Project"}, "ground_state": {"method": "r²SCAN+U", "program": "dft", "energy_above_hull_meV_per_atom": 41, "magnetic_order": "ferromagnetic", "kind_of_order_is_decided_in_this_method": false}, "notes_on_the_results": {"notes": ["The plasma frequency is 0.59 eV at 8° from c, 0.40 along b and 0.30 at 8° from the normal to the bc plane, with a root mean square of 0.44.", "The resistivity times λ is 108 × 10⁻¹⁶ Ω m² at 9° from c, 206 along b and 318 at 9° from the normal to the bc plane, with a harmonic mean of 173.", "The mean plasma frequency is 0.44 eV for the majority spin and 0.00 eV for the minority spin, which add in squares. In these sums the two spins have 0.27 and 0.00 states per eV and atom. With one relaxation time, the current's spin polarisation is 100%, in favour of the majority spin.", "The remaining notes are on the crystal's structure and ground state.", "The crystal's structure is within 0.1 Å of space group R-3m.", "The crystal's relaxation began in space group P2_1/m with 26 atoms in the primitive cell, and ended within 0.03 Å of the higher symmetry of space group C2/m.", "The magnetic order is undecided, since the lowest states are too close to rank with confidence.", "The ground state's Fermi level lies about 0.3 eV above a gap of about 1.6 eV, with 1 electron between them for every 13 atoms.", "The crystal comes out as a metal with its U, which suits insulators: a U favours moments, and an order of charges or orbitals that would open a gap can be missed."]}, "run_times": {"this_property": ["r²SCAN+U single point with band energies, 5 runs (13 atoms, 486 k-points, spin-polarised): from 28 s (bands at 114 k-points) to 54 s (bands at 753 k-points) on 16 vCPUs (AMD EPYC), summing to 3.2 min.", "BoltzTraP2, band interpolation and Boltzmann transport, 3 runs (13 atoms, 4 bands): from 4 s (114 irreducible k-points) to 4 s (753 irreducible k-points) on 4 vCPUs (AMD EPYC), summing to 12 s.", "Together these used 53 vCPU-minutes."]}}